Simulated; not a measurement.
{"formula": "HoAu3", "space_group": "Pmmn", "property": "relaxed structure and ground state", "method": {"name": "rev-vdW-DF2", "program": "VASP 6.6.1", "in_general": "The crystal is relaxed with density functional theory in VASP, a plane-wave PAW code, using rev-vdW-DF2, a nonlocal van der Waals functional, with spin. DFT starts from a learned potential's guess (PET-MAD or PET-OMat) where that lies near the starting structure, and from the starting structure too where the guess goes far. A few collinear magnetic orders are tried wherever a moment survives, and the relaxation keeps the starting symmetry unless such an order lowers it. All this is at 0 K, for perfectly ordered crystals, without zero-point energy, spin–orbit coupling or a Hubbard U. VASP gives the energies, forces and stresses, and our own optimiser moves the atoms and the cell, with the stress corrected for the finite cutoff.", "caveats": ["Holding 4f in the core can leave false steps in formation energy against La and Lu, which keep it in the valence. We haven't measured them in rev-vdW-DF2. A frozen 4f shell overstates the lanthanides' contraction. In our r²SCAN tests against measured cells, insulators' volumes were typically 2% too large with Pr or Nd and 1 to 2% too small with Dy to Tm, against 0.5% too large with Y, La or Lu.", "Our PAW files hold the 4f electrons of Ho in the core, as those of a trivalent ion, so its 4f moments and levels are left out unless a method treats that shell by name."]}, "notes": ["Ho is calculated as trivalent, with its 4f electrons held in the core, so their moment and levels are left out.", "Holding 4f in the core can leave false steps in formation energy against La and Lu, which keep it in the valence. We haven't measured them in rev-vdW-DF2. A frozen 4f shell overstates the lanthanides' contraction. In our r²SCAN tests against measured cells, insulators' volumes were typically 2% too large with Pr or Nd and 1 to 2% too small with Dy to Tm, against 0.5% too large with Y, La or Lu."], "structure": {"origin_choice": 2, "cell": {"a": 4.994, "b": 6.104, "c": 5.106}, "sites": [["Ho", "2a", 0.25, 0.25, 0.1576], ["Au", "2b", 0.25, 0.75, 0.1658], ["Au", "4e", 0.25, -0.0058, 0.6627]], "relaxed_in": "rev-vdW-DF2", "starting_structure": "a measured one from the Crystallography Open Database", "before_relaxation": {"space_group": "Pmmn", "origin_choice": 2, "cell": {"a": 4.966, "b": 6.06, "c": 5.086}, "sites": [["Ho", "2a", 0.25, 0.25, 0.155], ["Au", "2b", 0.25, 0.75, 0.155], ["Au", "4e", 0.25, 0, 0.655]]}}, "values": {"volume_Å3_per_atom": 19.46, "density_g_per_cm3": 16.13, "formation_energy_eV_per_atom": -0.771, "band_gap_eV": 0.0, "magnetic_order_without_4f_moments": "none"}, "measured": ["Measured at an unlisted temperature: a = 4.966 Å, b = 6.060 Å and c = 5.086 Å (McMasters et al., Journal of the Less Common Metals, 1971; COD 1510499). The relaxed volume is 1.7% larger. In the measured cell, the relaxed fractional coordinates put every atom within 0.06 Å of its measured place."], "notes_on_the_results": {"notes": ["Relaxed HoAu₃: space group Pmmn, 8 atoms in the primitive cell, 19.46 Å³ per atom, 16.13 g/cm³", "Neighbours: Ho has 12 Au at 2.97 to 3.05 Å [anticuboctahedron]. Au1 has 8 Au (2 at 2.94, 2 at 2.97 and 4 at 3.07 Å) and 4 Ho (2 at 2.99 and 2 at 3.05 Å) [anticuboctahedron]. Au2 has 8 Au at 2.94 to 3.12 Å and 4 Ho (1 at 2.97, 1 at 3.02 and 2 at 3.05 Å) [anticuboctahedron].", "Formation energy: −0.771 eV per atom, from hcp Ho (space group P6_3/mmc) and fcc Au (space group Fm-3m).", "Magnetism: no moments. No lower state came from starting with parallel spins. Ho's 4f moment is left out, since its 4f electrons are held in the core.", "Band gap (rev-vdW-DF2): none, so it is a metal. The density of states at the Fermi level, averaged over about 0.1 eV, is 0.33 per eV per atom."]}, "run_times": {"this_calculation": ["VASP, rev-vdW-DF2 single point, 4 runs (8 atoms): from 58 s (150 k-points, light settings) to 1.9 min (150 k-points, spin-polarised, light settings) on 16 vCPUs (AMD EPYC), summing to 5.4 min.", "The learned potential PET-OMat, finite-difference Hessian to precondition DFT's relaxation, 2 runs (8 atoms): 8 to 11 s each on 4 vCPUs (AMD EPYC).", "VASP, rev-vdW-DF2 relaxation, 2 runs (8 atoms, 4 steps): 3.5 min (120 k-points) and 7.3 min (300 k-points) on 16 vCPUs (AMD EPYC).", "VASP, rev-vdW-DF2 single point with band energies (8 atoms, 300 k-points, bands at 170 k-points): 4.3 min on 16 vCPUs (Intel Xeon).", "Together these used 5.5 vCPU-hours."]}}